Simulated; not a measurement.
{"formula": "LaSnS3", "space_group": "Pnma", "property": "Bader charges", "method": {"name": "r²SCAN, with Bader's analysis of the density", "program": "our DFT code", "known_error": "In our tests on over 100 crystals, our DFT code's and VASP's mean charges of an element differed by 0.01 e in the median, and by about 0.3 e at most, in perchlorates, where our DFT code's match a calculation with all the electrons."}, "notes": ["Sites are numbered by element in the order of the structure's list, and are given only where an element's atoms differ by 0.05 e or more.", "A Bader charge is not an oxidation state: in a salt it's usually smaller, and in an alloy it also counts how the atoms share the space.", "Our own script averages the atoms' charges, and gives any maximum of the density on a bond between two like atoms of a non-metal or metalloid to those atoms.", "Electrons between the atoms, as in an electride, count as an atom's unless the density has a maximum there.", "The values leave out spin–orbit coupling."], "structure": {"cell": {"a": 7.903, "b": 4.172, "c": 13.809}, "sites": [["La", "4c", 0.0955, 0.25, 0.1672], ["Sn", "4c", 0.3428, 0.25, 0.938], ["S", "4c", 0.1786, 0.25, 0.781], ["S", "4c", 0.3495, 0.25, 0.51], ["S", "4c", 0.473, 0.25, 0.1236]], "relaxed_in": "r²SCAN", "starting_structure": "a calculated one from the Alexandria database"}, "values": {"mean_charges_e": {"La": 1.93, "Sn": 1.33, "S": -1.09}, "charges_of_unlike_sites_e": {"S1": -1.15, "S2": -1.09, "S3": -1.02}, "mean_basin_volumes_Å3": {"La": 20.8, "Sn": 17.3, "S": 25.2}}, "ground_state": {"method": "r²SCAN", "program": "our DFT code", "energy_above_hull_meV_per_atom": 92, "magnetic_order": "none"}, "run_times": {"this_property": ["Our DFT code, r²SCAN single point with Bader charges (20 atoms, 210 k-points): 17 s on 16 vCPUs (AMD EPYC)."]}}